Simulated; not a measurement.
{"formula": "AgBiCuO4", "space_group": "Imma", "property": "magnetic ground state among collinear orders", "method": {"name": "r²SCAN+U (U = 3 eV on Cu)", "program": "dft", "known_error": "It can choose the wrong order, or give one to a crystal that really has none, and on three antiferromagnets of divalent Cu in our tests, r²SCAN with a U made the strongest coupling 1.3 to 1.9 times the measured one. Its competing phases and elements may have used any of our builds. Put on one zero, their energies agreed within 0.13 meV per atom in nine of ten, but about one magnetic run in fifty ended in another state."}, "notes": ["The moments are spins alone, and a site's is that within a sphere whose radius is about 0.4 of its atom's shortest bond.", "A label such as O1 counts that element's sites, in the structure's order.", "The values with spin–orbit coupling rest on a further run, with no atom moved and the spins started along c. All the others leave it out."], "caution": "Some of these results are doubtful; see the notes after them.", "values": {"magnetic_order": "ferromagnetic", "kind_of_order_is_decided_in_this_method": false, "net_moment_μB_per_formula_unit": 1.01, "magnetisation_T": 0.12, "site_moments_μB": {"Cu": 0.67, "O1": 0.15}, "spin_polarisation_at_fermi_level_percent": -6, "with_spin_orbit": {"sizes_of_spin_moments_μB": {"Cu": 0.67, "O": {"from": 0.0, "to": 0.15}}, "net_spin_moment_μB_per_formula_unit": 1.0}, "without_it_on_the_same_k_points": {"sizes_of_spin_moments_μB": {"Cu": 0.67, "O": {"from": 0.0, "to": 0.15}}, "net_spin_moment_μB_per_formula_unit": 1.0}, "list_of_orders": [{"order": "spins opposed in none of the Cu–Cu pairs at 2.89 Å, half at 6.03 Å and all at 6.54 Å", "energy_meV_per_magnetic_atom": -0.7}, {"order": "parallel spins", "energy_meV_per_magnetic_atom": 0}, {"order": "spins opposed in none of the Cu–Cu pairs at 2.89 Å, all at 6.03 Å and none at 6.54 Å", "energy_meV_per_magnetic_atom": 0.8}, {"order": "spins opposed in half of the Cu–Cu pairs at 2.89 Å, half at 6.03 Å and all at 6.54 Å", "energy_meV_per_magnetic_atom": 1.5}, {"order": "spins opposed in all of the Cu–Cu pairs at 2.89 Å, half at 6.03 Å and all at 6.54 Å", "energy_meV_per_magnetic_atom": 9.4}]}, "structure": {"cell": {"a": 5.777, "b": 6.542, "c": 10.123}, "sites": [["Ag", "4e", 0, 0.25, 0.6824], ["Bi", "4a", 0, 0, 0], ["Cu", "4c", 0.25, 0.25, 0.25], ["O", "8h", 0, 0.051, 0.2095], ["O", "8i", 0.2395, 0.25, 0.9887]], "relaxed_in": "r²SCAN+U (U = 3 eV on Cu)", "starting_structure": "a calculated one from the Alexandria database"}, "ground_state": {"method": "r²SCAN+U", "program": "dft", "energy_above_hull_meV_per_atom": 61}, "notes_on_the_results": {"notes": ["By their coarse meshes of k-points, the list's energies can be several meV off.", "The polarisation is averaged over about 0.1 eV, and is negative since it favours the minority spin.", "The magnetic order is undecided, since the lowest states are too close to rank with confidence. One of them has opposed spins and no net moment, and the values are for another.", "No state is clearly lower than this one, of those found from 13 collinear starts. The list's distances and energies, per Cu, are from rougher runs with fewer k-points, on the structure relaxed from parallel spins. With the full k-points, and relaxed only where that promised a gain, the best other state lies 0.5 meV per Cu lower. That is so slight that parallel spins are shown by convention. The list leaves out further states, from +2.6 up.", "The electrons with a U may settle in several states, and this is the lowest that a search found in this cell.", "The crystal comes out as a metal with its U, which suits insulators: a U favours moments, and an order of charges or orbitals that would open a gap can be missed."]}}